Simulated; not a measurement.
{"formula": "TiRhIr6", "space_group": "Fm-3m", "property": "Bader charges", "method": {"name": "r²SCAN, with Bader's analysis of the density", "program": "our DFT code", "known_error": "In our tests on over 100 crystals, our DFT code's and VASP's mean charges of an element differed by 0.01 e in the median, and by about 0.3 e at most, in perchlorates, where our DFT code's match a calculation with all the electrons."}, "notes": ["A Bader charge is not an oxidation state: in a salt it's usually smaller, and in an alloy it also counts how the atoms share the space.", "Our own script averages the atoms' charges, and gives any maximum of the density on a bond between two like atoms of a non-metal or metalloid to those atoms.", "Electrons between the atoms, as in an electride, count as an atom's unless the density has a maximum there.", "The values leave out spin–orbit coupling."], "values": {"mean_charges_e": {"Ti": 1.64, "Rh": 0.17, "Ir": -0.3}, "mean_basin_volumes_Å3": {"Ti": 8.3, "Rh": 12.8, "Ir": 15.4}}, "structure": {"cell": {"a": 7.685}, "sites": [["Ti", "4a", 0, 0, 0], ["Rh", "4b", 0.5, 0.5, 0.5], ["Ir", "24d", 0, 0.25, 0.25]], "relaxed_in": "r²SCAN", "starting_structure": "a calculated one from the Open Quantum Materials Database"}, "ground_state": {"method": "r²SCAN", "program": "our DFT code", "energy_above_hull_meV_per_atom": 9, "magnetic_order": "none"}, "run_times": {"this_property": ["Our DFT code, r²SCAN single point with Bader charges (8 atoms, 9×9×9 k-mesh): 18 s on 4 vCPUs (AMD EPYC)."]}}